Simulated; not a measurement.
{"formula": "HfRh2", "space_group": "Cmmm", "property": "relaxed structure and formation energy", "method": {"name": "r²SCAN", "program": "dft", "known_error": "On alloys and other crystals with few anions or none in our tests, it missed measured formation enthalpies by 0.05 eV per atom and volumes by 1.5% on average. Its competing phases and elements may have used any of our builds. Put on one zero, their energies agreed within 0.13 meV per atom in nine of ten, but about one magnetic run in fifty ended in another state."}, "notes": ["A learned potential took the relaxation's first steps, and DFT finished it. No distortion of lower symmetry was looked for, except any that an order of spins or orbitals brings, so the crystal may be unstable against one.", "The values with spin–orbit coupling rest on a further run, with no atom moved. All the others leave it out.", "The hull is built from a list of measured and predicted phases of these elements, in the same method. Most of those were relaxed by a learned potential and then loosely by DFT, which in a few left the potential's cell as it was.", "In our tests the cohesive energies of 22 transition metals missed by 0.4 eV per atom on average, and a compound carries its elements' errors in proportion.", "The states at the Fermi level are averaged over about 0.1 eV.", "A label such as Rh1 counts that element's sites, in the structure's order.", "The formation energy is relative to hcp Hf and fcc Rh.", "Our list of phases has no other structure of this formula, so none was compared."], "structure": {"cell": {"a": 3.972, "b": 12.398, "c": 3.828}, "sites": [["Hf", "4i", 0, 0.3497, 0], ["Rh", "2a", 0, 0, 0], ["Rh", "2c", 0.5, 0, 0.5], ["Rh", "4j", 0, 0.1659, 0.5]], "relaxed_in": "r²SCAN", "before_relaxation": {"source": "a calculated one from the Alexandria database", "space_group": "Cmmm", "cell": {"a": 3.99, "b": 12.51, "c": 3.857}, "sites": [["Hf", "4i", 0, 0.3499, 0], ["Rh", "2a", 0, 0, 0], ["Rh", "2c", 0.5, 0, 0.5], ["Rh", "4j", 0, 0.1666, 0.5]]}}, "values": {"formation_energy_eV_per_atom": -0.883, "energy_above_hull_meV_per_atom": 6, "cohesive_energy_eV_per_atom": 6.63, "band_gap_eV": 0.0, "states_at_fermi_level_per_eV_per_atom": 0.58, "unenhanced_sommerfeld_coefficient_mJ_per_K2_per_mol_of_atoms": 1.36, "density_g_per_cm3": 13.54, "volume_Å3_per_atom": 15.71, "magnetic_order": "none", "formation_energy_with_spin_orbit_eV_per_atom": -0.885, "band_gap_with_spin_orbit_eV": 0.0, "states_at_fermi_level_with_spin_orbit_per_eV_per_atom": 0.58, "dimensions_of_bonding": 3, "is_polar": false, "nearest_neighbours_Å": {"Hf–Rh": 2.67}, "neighbours": {"Hf": "10 Rh at 2.67 to 2.98 Å and 2 Hf at 3.17 Å [cuboctahedron]", "Rh1": "4 Hf at 2.72 Å and 8 Rh (4 at 2.76 and 4 at 2.81 Å) [cuboctahedron]", "Rh2": "4 Hf at 2.67 Å and 8 Rh (4 at 2.76 and 4 at 2.86 Å) [cuboctahedron]", "Rh3": "6 Hf (4 at 2.77 and 2 at 2.98 Å) and 6 Rh (2 at 2.81, 2 at 2.86 and 2 at 2.88 Å) [cuboctahedron]"}, "lowest_mixture_of_other_formulas": [{"formula": "Hf3Rh5", "space_group": "Pbam", "share_of_atoms": 0.667, "formation_energy_eV_per_atom": -0.945, "structure_is_from": "the Materials Project"}, {"formula": "HfRh3", "space_group": "Pm-3m", "share_of_atoms": 0.333, "formation_energy_eV_per_atom": -0.779, "structure_is_from": "the Materials Project"}], "energy_above_that_mixture_meV_per_atom": 6}, "notes_on_the_results": {"notes": ["The relaxed crystal is itself among the listed phases, one from Alexandria.", "No lower state came from starting with parallel spins."]}, "run_times": {"relaxation_and_ground_state": ["The learned potential PET-MAD, first guess at the structure, which DFT may not use (6 atoms): 16 s on 4 vCPUs (AMD EPYC).", "r²SCAN single point, 4 runs (6 atoms): from 6 s (336 k-points, light settings) to 17 s (336 k-points, spin-polarised, light settings) on 4 vCPUs, summing to 40 s.", "r²SCAN single point (6 atoms, 336 k-points, spin-polarised, light settings): 3 s on one H100 GPU.", "r²SCAN relaxation (6 atoms, 400 k-points, 5 steps): 3 s on one H100 GPU.", "r²SCAN relaxation (6 atoms, 972 k-points, 5 steps): 21 s on 4 vCPUs (Intel Xeon 6975P-C).", "r²SCAN single point with band energies (6 atoms, 480 k-points, bands at 369 k-points): 9 s on 16 vCPUs (AMD EPYC).", "r²SCAN single point with density of states (6 atoms, 192 k-points, 1,536-point k-mesh for the density of states): 11 s on 4 vCPUs (AMD EPYC).", "r²SCAN+SOC single point with density of states (6 atoms, 192 k-points, 1,536-point k-mesh for the density of states): 12 s on 16 vCPUs (AMD EPYC).", "Together these used 11 vCPU-minutes and 6 s of an H100."]}}